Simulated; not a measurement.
{"formula": "Zr2TiNi2", "space_group": "P4/mbm", "property": "orbital make-up of the electronic states", "method": {"name": "r²SCAN, with Löwdin's projections of the states", "program": "our DFT code", "known_error": "In our tests on 61 crystals, our DFT code and VASP agreed within 0.05 eV on a centre and 1 point on a share nine times in ten, but another choice of orbitals often changes a share by 10 to 60% of itself, and typically moves a centre by 0.1 eV, or by 0.3 for an early metal's d and 0.7 for a metal's p."}, "notes": ["Our DFT code projects the states on free atoms' orbitals, made orthogonal by Löwdin's method, and our own script averages over energy, so counts and shares are approximate.", "A shell's centre is the mean energy of the middle 80% of its filled states, over all its element's atoms, and its marks are the means around their 10% and 90% points. Its count includes its share of the bonds, so a formally empty shell has one too.", "Energies are from the Fermi level, and states are counted down to −12 eV, or −17 for Zr 4d and Ti 3d. A shell may have gaps between its marks, so its centre is a mean and needn't be a level. Weight in a distant band can pull a mark far out, and the centre too.", "Densities of states are of both spins, and are converged to about 5%, except beside narrow peaks and in dips. Those at the Fermi level are averaged over about 0.1 eV, so beside a steep edge they take in its tail.", "The rest of the states lies in shells that aren't named, such as most elements' outer s, or in no orbital, as between the atoms. Most metals' empty p shells aren't projected on, so their neighbours' counts and shares take in part of that weight."], "caution": "The crystal's structure or ground state is in some doubt; see the notes after the results.", "values": {"filled_shells": {"Zr 4d": {"electrons_per_atom": 3.3, "centre_eV": -2.14, "lower_mark_eV": -4.0, "upper_mark_eV": -0.4}, "Ti 3d": {"electrons_per_atom": 2.7, "centre_eV": -1.29, "lower_mark_eV": -3.3, "upper_mark_eV": -0.2}, "Ni 3d": {"electrons_per_atom": 8.8, "centre_eV": -2.41, "lower_mark_eV": -3.4, "upper_mark_eV": -1.4}}, "states_at_the_fermi_level_per_eV_per_atom": 1.02, "mean_states_per_eV_per_atom_in_ranges_from_the_fermi_level": {"−1.5 to 0 eV": 0.95, "−0.3 to 0 eV": 0.94, "0 to 0.3 eV": 1.12, "0 to 1.5 eV": 1.18}, "shares_at_the_fermi_level_percent": {"Zr 4d": 35, "Ti 3d": 32, "Ni 3d": 15, "the rest": 18}, "states_at_the_fermi_level_per_eV_per_atom_of_its_element": {"Zr 4d": 0.9, "Ti 3d": 1.63, "Ni 3d": 0.38}}, "structure": {"cell": {"a": 7.169, "c": 3.252}, "sites": [["Zr", "4g", 0.1719, 0.6719, 0], ["Ti", "2b", 0, 0, 0.5], ["Ni", "4h", 0.3746, 0.8746, 0.5]], "relaxed_in": "r²SCAN", "starting_structure": "a calculated one from the Alexandria database"}, "ground_state": {"method": "r²SCAN", "program": "our DFT code", "energy_above_hull_meV_per_atom": 78, "magnetic_order": "antiferromagnetic", "kind_of_order_is_decided_in_this_method": false}, "notes_on_the_results": {"notes": ["Within 1.5 eV of the Fermi level the density of states, per eV and atom and averaged over about 0.1 eV, is highest (1.63) at +0.55 eV. It stays above half of that from −1.03 to +1.43 eV. Within 1.5 eV of the Fermi level it is lowest (0.49) at −1.20 eV.", "The remaining notes are on the crystal's structure and ground state.", "The magnetic order is undecided, since the lowest states are too close to rank with confidence. DFT often gives a metal weak moments that the real one lacks, so this one's may not be real."]}, "run_times": {"this_property": ["Our DFT code, r²SCAN single point with density of states (20 atoms, 176 k-points, 980-point k-mesh for the density of states, spin-polarised): 3.3 min on 16 vCPUs (AMD EPYC)."]}}